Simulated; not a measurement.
{"series": "Permittivity and gap: rutile TiO₂ with 2 Y for Ti and 1 M for Ti in 16 formula units, in the lowest arrangement found, stress-free", "what_changes": "M", "about": "These values are gathered from the members' own records, and the series may have further members that aren't given here. A pair of members is compared in the methods that have both. The methods disagree on it if two put it in opposite orders, each by more than any stated margin, and it's otherwise too close to tell if one is within that margin. Signs are counted likewise. A percentage is null where the mean size is within the margin. Agreement between methods doesn't show that they're right.", "quantities": [{"quantity": "1000 over the mean static permittivity", "methods_and_checks": ["DFT in VASP at 0 K, in small ordered cells, from structures that the learned potential PET-MAD proposed. Each functional has its own relaxations. A ferroelectric cell's permittivity is that of one frozen domain. So a dopant or strain that makes it more polar can lower it here, and yet raise it at room temperature, by bringing the Curie point nearer. No such permittivity has a check against measurements. Of the checks against measurements that bear on such cells, r²SCAN+rVV10 passed 1 and missed 3, as the members' records say. It missed the check of changes with doping and alloying. A doped cell is one arrangement in one shape of cell, either of which can decide the sign of a change. Undoped rutile TiO₂ is much too soft here. Its permittivity in r²SCAN+rVV10 is about 270 along a and 440 along c, against a measured 90 and 167 at room temperature, and 115 and 251 at 4 K (Samara and Peercy). So it probably turns polar too readily with strain or dopants. In PBEsol even the stress-free crystal distorts, by its vibration at (½, ½, ¼), which the real one doesn't."], "members": [{"member": "Mo", "note": "As the cell repeats, its added Y and Mo atoms form endless rows of sites under 4.7 Å apart. By formal charges, its ions' shifts give a polarisation in µC/cm² of 10.3 in r²SCAN+rVV10, 10.1 in PBEsol and 8.1 in the LDA. Its own record lists a doubt.", "r²SCAN+rVV10": 6.8, "PBEsol": 6.5, "LDA": 6.6}, {"member": "W", "note": "As the cell repeats, its added Y and W atoms form endless rows of sites under 4.7 Å apart. By formal charges, its ions' shifts give a polarisation in µC/cm² of 11.6 in r²SCAN+rVV10, 14.6 in PBEsol and 8 in the LDA. Its own record lists a doubt.", "r²SCAN+rVV10": 6.1, "PBEsol": 6.9, "LDA": 6.5}], "agreement": {"margin": 0.3, "all methods": {"on_each_member's_sign": {"agree": 2, "disagree": 0}, "on_each_pair's_order": {"agree": 0, "disagree": 1}}, "PBEsol against r²SCAN+rVV10": {"on_each_member's_sign": {"agree": 2, "disagree": 0}, "on_each_pair's_order": {"agree": 0, "disagree": 1}, "mean_difference": 0.25, "mean_absolute_difference_as_percent_of_the_mean_size": 8.5, "mean_absolute_difference_in_changes_between_members_as_percent_of_their_mean_size": 157.1}, "LDA against r²SCAN+rVV10": {"on_each_member's_sign": {"agree": 2, "disagree": 0}, "on_each_pair's_order": {"agree": 0, "disagree": 0, "too_close_to_tell": 1}, "mean_difference": 0.1, "mean_absolute_difference_as_percent_of_the_mean_size": 4.7, "mean_absolute_difference_in_changes_between_members_as_percent_of_their_mean_size": 85.7}}}, {"quantity": "the permittivity between fields of ±1 MV/cm along the most polarisable axis", "methods_and_checks": ["DFT in VASP at 0 K, in small ordered cells, from structures that the learned potential PET-MAD proposed. Each functional has its own relaxations. Of the checks against measurements that bear on such cells, r²SCAN+rVV10 passed none and missed 1, as the members' records say. A doped cell is one arrangement in one shape of cell, either of which can decide the sign of a change."], "members": [{"member": "Mo", "note": "As the cell repeats, its added Y and Mo atoms form endless rows of sites under 4.7 Å apart. The field switches it in every functional. Its own record lists a doubt.", "r²SCAN+rVV10": 276.0, "PBEsol": 334.0, "LDA": 253.0}, {"member": "W", "note": "As the cell repeats, its added Y and W atoms form endless rows of sites under 4.7 Å apart. Its own record lists a doubt.", "r²SCAN+rVV10": 165.0, "PBEsol": 170.0, "LDA": 136.0}], "agreement": {"margin": 7.6, "all methods": {"on_each_member's_sign": {"agree": 2, "disagree": 0}, "on_each_pair's_order": {"agree": 1, "disagree": 0}}, "PBEsol against r²SCAN+rVV10": {"on_each_member's_sign": {"agree": 2, "disagree": 0}, "on_each_pair's_order": {"agree": 1, "disagree": 0}, "mean_difference": 31.5, "mean_absolute_difference_as_percent_of_the_mean_size": 14.3, "mean_absolute_difference_in_changes_between_members_as_percent_of_their_mean_size": 47.7}, "LDA against r²SCAN+rVV10": {"on_each_member's_sign": {"agree": 2, "disagree": 0}, "on_each_pair's_order": {"agree": 1, "disagree": 0}, "mean_difference": -26.0, "mean_absolute_difference_as_percent_of_the_mean_size": 11.8, "mean_absolute_difference_in_changes_between_members_as_percent_of_their_mean_size": 5.4}}}, {"quantity": "the gap, in eV", "methods_and_checks": ["DFT in VASP at 0 K, in small ordered cells, from structures that the learned potential PET-MAD proposed. Each functional has its own relaxations, but for the hybrids and any G₀W₀, which are on the r²SCAN+rVV10 structures. Of the checks against measurements that bear on such cells, HSE06 passed 1 and missed none, as the members' records say. A doped cell is one arrangement in one shape of cell, either of which can decide the sign of a change."], "members": [{"member": "Mo", "note": "As the cell repeats, its added Y and Mo atoms form endless rows of sites under 4.7 Å apart. Its own record lists a doubt.", "r²SCAN+rVV10": 2.09, "PBEsol": 1.81, "LDA": 1.72, "HSE06": 3.08, "dielectric-dependent hybrid": 2.96}, {"member": "W", "note": "As the cell repeats, its added Y and W atoms form endless rows of sites under 4.7 Å apart. Its own record lists a doubt.", "r²SCAN+rVV10": 2.31, "PBEsol": 1.98, "LDA": 1.89, "HSE06": 3.43, "dielectric-dependent hybrid": 3.22}], "agreement": {"margin": 0.02, "all methods": {"on_each_member's_sign": {"agree": 2, "disagree": 0}, "on_each_pair's_order": {"agree": 1, "disagree": 0}}, "PBEsol against r²SCAN+rVV10": {"on_each_member's_sign": {"agree": 2, "disagree": 0}, "on_each_pair's_order": {"agree": 1, "disagree": 0}, "mean_difference": -0.305, "mean_absolute_difference_as_percent_of_the_mean_size": 13.9, "mean_absolute_difference_in_changes_between_members_as_percent_of_their_mean_size": 22.7}, "LDA against r²SCAN+rVV10": {"on_each_member's_sign": {"agree": 2, "disagree": 0}, "on_each_pair's_order": {"agree": 1, "disagree": 0}, "mean_difference": -0.395, "mean_absolute_difference_as_percent_of_the_mean_size": 18.0, "mean_absolute_difference_in_changes_between_members_as_percent_of_their_mean_size": 22.7}, "HSE06 against r²SCAN+rVV10": {"on_each_member's_sign": {"agree": 2, "disagree": 0}, "on_each_pair's_order": {"agree": 1, "disagree": 0}, "mean_difference": 1.06, "mean_absolute_difference_as_percent_of_the_mean_size": 48.0, "mean_absolute_difference_in_changes_between_members_as_percent_of_their_mean_size": 59.1}, "dielectric-dependent hybrid against r²SCAN+rVV10": {"on_each_member's_sign": {"agree": 2, "disagree": 0}, "on_each_pair's_order": {"agree": 1, "disagree": 0}, "mean_difference": 0.89, "mean_absolute_difference_as_percent_of_the_mean_size": 40.5, "mean_absolute_difference_in_changes_between_members_as_percent_of_their_mean_size": 18.2}}}]}